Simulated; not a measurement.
{"formula": "Y3Ru2Si4", "space_group": "C2/m", "property": "plasma frequency and Fermi velocity", "method": {"name": "r²SCAN", "program": "The DFT code and BoltzTraP2 26.3.1", "known_error": "In our tests on 28 metals, its plasma frequencies missed the measured ones by 13% in the median and were mostly too high, most of all in the magnets Fe and FeSn, at 1.7 and 2.6 times the measured."}, "notes": ["BoltzTraP2 interpolated the bands from 2664 irreducible k-points. The sums over the Fermi surface are at 300 K, without spin–orbit coupling. The plasma frequency is Drude's, unscreened. All electrons are taken to have one mean free path λ, which isn't calculated. Correlations that make electrons heavier are left out."], "values": {"plasma_frequency_eV": 2.93, "rms_fermi_velocity_1e5_m_per_s": 3.76, "resistivity_times_mean_free_path_1e-16_ohm_m2": 22.9, "lowest_plasma_frequency_eV": 2.21, "highest_plasma_frequency_eV": 3.36, "resistivity_times_mean_free_path_along_best_axis_1e-16_ohm_m2": 18.6, "resistivity_times_mean_free_path_along_worst_axis_1e-16_ohm_m2": 37.0}, "structure": {"cell": {"a": 10.68, "b": 4.167, "c": 8.008, "beta": 108.56}, "sites": [["Y", "2a", 0, 0, 0], ["Y", "4i", 0.3837, 0, 0.3037], ["Ru", "4i", 0.3154, 0, 0.6435], ["Si", "4i", 0.1037, 0, 0.4089], ["Si", "4i", 0.2779, 0, 0.9218]], "relaxed_in": "r²SCAN", "starting_structure": "a calculated one from the Alexandria database"}, "ground_state": {"method": "r²SCAN", "program": "dft", "energy_above_hull_meV_per_atom": 43, "magnetic_order": "none"}, "notes_on_the_results": {"notes": ["The plasma frequency is 3.36 eV along b, 3.09 at 4° from [10−1] and 2.21 at 21° from [101], with a root mean square of 2.93. On their own k-mesh, these sums have 0.44 states per eV and atom at the Fermi level.", "The resistivity times λ is 18.6 × 10⁻¹⁶ Ω m² along b, 19.9 at 5° from [10−1] and 37.0 at 22° from [101], with a harmonic mean of 22.9."]}, "run_times": {"this_property": ["r²SCAN single point with band energies, 8 runs (9 atoms, 288 k-points): from 12 s (bands at 134 k-points) to 38 s (bands at 1,332 k-points) on 16 vCPUs (Intel Xeon), summing to 3.0 min.", "BoltzTraP2, band interpolation and Boltzmann transport, 4 runs (9 atoms, 4 bands): from 3 s (134 irreducible k-points) to 29 s (2,664 irreducible k-points) on 4 vCPUs (Intel Xeon), summing to 39 s.", "Together these used 51 vCPU-minutes."]}}